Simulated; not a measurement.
{"formula": "K2AcScTe4", "space_group": "P2/m", "property": "spin–orbit splittings at the band edges", "method": {"name": "r²SCAN with spin–orbit coupling", "program": "dft", "known_error": "In our tests on 11 semiconductors with no atom heavier than tellurium, r²SCAN's split-off energies were typically 5% under the measured ones (in Carrier and Wei, arXiv:cond-mat/0403409), while its gaps are usually too narrow, and its spin splittings have had only one test against measurement (Sakano et al., arXiv:1205.3005)."}, "notes": ["The bands, and so the gap, were made self-consistent with spin–orbit coupling, with no atom moved.", "The crystal has an inversion, which with time reversal keeps every level twofold, so no band's spins are split.", "The remaining notes are on the crystal's structure and ground state.", "The gap in r²SCAN+rVV10 is typically 20 to 30% too narrow, by our tests.", "With spin–orbit coupling a gap in r²SCAN+rVV10 is usually too narrow, so it needn't be nearer the real one than the gap without."], "caution": "Some of these results are doubtful; see the notes after them.", "structure": {"cell": {"a": 7.932, "b": 4.551, "c": 8.522, "beta": 107.83}, "sites": [["K", "1a", 0, 0, 0], ["K", "1e", 0.5, 0.5, 0], ["Sc", "1f", 0, 0.5, 0.5], ["Ac", "1g", 0.5, 0, 0.5], ["Te", "2m", 0.2106, 0, 0.7055], ["Te", "2n", 0.2322, 0.5, 0.2806]], "relaxed_in": "r²SCAN+rVV10", "starting_structure": "a calculated one from the Alexandria database"}, "values": {"r²SCAN_gap_without_the_coupling_eV": 1.48, "r²SCAN_gap_with_the_coupling_eV": 1.21, "valence_top_at": "Γ", "conduction_bottom_at": "Γ", "valence_spin_splitting_meV": 0, "valence_spin_splitting_coefficient_α_eV_Å": 0, "conduction_spin_splitting_meV": 0, "conduction_spin_splitting_coefficient_α_eV_Å": 0}, "ground_state": {"method": "r²SCAN+rVV10", "program": "dft", "energy_above_hull_meV_per_atom": 48, "magnetic_order": "none"}, "notes_on_the_results": {"notes": ["Without the coupling, the valence edge at Γ has three levels within 366 meV. With it, the second pair of levels there lies 249 meV lower than the first, and the third 910 meV lower. The closest fit to one threefold level has a split-off energy of 729 meV. That doesn't count as a value, since levels so far apart may be unrelated, and fit by chance.", "Without the coupling, the conduction edge isn't a threefold level that lies clear of the other bands, so it gets no split-off energy."]}, "run_times": {"this_property": ["r²SCAN single point, 2 runs (8 atoms): 14 s (32 k-points) and 35 s (140 k-points) on 4 vCPUs (Intel Xeon).", "r²SCAN single point with band energies (8 atoms, 32 k-points, bands at 96 k-points): 13 s on 16 vCPUs (Intel Xeon).", "r²SCAN single point with band energies (8 atoms, 32 k-points, bands at 21 k-points): 19 s on 4 vCPUs (Intel Xeon).", "r²SCAN+SOC single point with band energies (8 atoms, 32 k-points, with a search for the band edges over many further k-points): 5.9 min on 16 vCPUs (Intel Xeon).", "Together these used 1.7 vCPU-hours."]}}